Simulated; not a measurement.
{"formula": "MoOCl3", "space_group": "P2_1/c", "property": "electric field gradients and quadrupole couplings", "method": {"name": "r²SCAN+U+rVV10 (U = 2.7 eV on Mo)", "program": "dft", "known_error": "In our tests on 74 crystals, none a known magnet or with a U, 83 quadrupole couplings lay typically 10% from the measured ones, but small ones can be far off, and in four salts with nearly degenerate d orbitals Fe's Mössbauer splittings were mostly 1.6 to 3 times too large."}, "notes": ["The gradients are for atoms at rest. Vzz is the tensor's principal value of largest size. A coupling is the size of eQVzz/h, for the isotope's tabulated quadrupole moment Q (Stone, IAEA, INDC(NDS)-0833, 2021). A site's number counts its element's sites in the structure's order.", "The gradients are those of the magnetic state, whose order, uneven filling of the orbitals or slight distortion can give a site a gradient or an asymmetry that the structure's symmetry forbids. Where it makes a site's atoms differ, the largest is given. An NQR line leaves out the hyperfine field of that order, which would split it.", "The remaining notes are on the crystal's structure and ground state.", "A real form can lie above another if it is made at high pressure or temperature. DFT can also misrank two forms, as r²SCAN puts rutile above anatase, and hcp Co above bcc.", "r²SCAN+U+rVV10 can choose the wrong magnetic order, or give one to a crystal that really has none.", "A U can give moments to a compound with one d electron that really has none, as it does the metal SrVO₃, and VO₂, whose ions really pair."], "caution": "The crystal's structure or ground state is in some doubt; see the notes after the results.", "values": {"sites": {"Mo": {"Vzz_1e21_V_per_m2": 9.66, "asymmetry": 0.46, "isotope": "95Mo", "quadrupole_coupling_size_MHz": 5.14, "highest_NQR_line_MHz": 1.48}, "O": {"Vzz_1e21_V_per_m2": -3.64, "asymmetry": 0.49, "isotope": "17O", "quadrupole_coupling_size_MHz": 2.25, "highest_NQR_line_MHz": 0.648}, "Cl1": {"Vzz_1e21_V_per_m2": -13.6, "asymmetry": 0.58, "Vzz_axis": "at 90° to its shortest bond (to Mo)", "isotope": "35Cl", "quadrupole_coupling_size_MHz": 26.8, "highest_NQR_line_MHz": 14.1}, "Cl2": {"Vzz_1e21_V_per_m2": 12.4, "asymmetry": 0.44, "Vzz_axis": "towards a neighbouring Mo", "isotope": "35Cl", "quadrupole_coupling_size_MHz": 24.6, "highest_NQR_line_MHz": 12.7}, "Cl3": {"Vzz_1e21_V_per_m2": 14.9, "asymmetry": 0.26, "Vzz_axis": "towards a neighbouring Mo", "isotope": "35Cl", "quadrupole_coupling_size_MHz": 29.4, "highest_NQR_line_MHz": 14.8}}}, "structure": {"cell": {"a": 5.664, "b": 13.389, "c": 6.04, "beta": 92.32}, "sites": [["Mo", "4e", 0.0132, 0.1585, 0.3077], ["O", "4e", 0.1795, 0.5767, 0.1056], ["Cl", "4e", 0.1917, 0.6908, 0.5557], ["Cl", "4e", 0.2739, 0.1829, 0.6162], ["Cl", "4e", 0.289, 0.0622, 0.1413]], "relaxed_in": "r²SCAN+U+rVV10 (U = 2.7 eV on Mo)", "starting_structure": "a measured one from the Crystallography Open Database"}, "ground_state": {"method": "r²SCAN+U+rVV10", "program": "dft", "energy_above_hull_meV_per_atom": 27, "magnetic_order": "antiferromagnetic", "kind_of_order_is_decided_in_this_method": false}, "notes_on_the_results": {"notes": ["By Löwdin's projections, Cl1's p orbital along the axis of Vzz holds 1.92 electrons, and the two across it 1.72 each on average; Cl2's p orbital along the axis of Vzz holds 1.65 electrons, and the two across it 1.87 each on average; Cl3's p orbital along the axis of Vzz holds 1.61 electrons, and the two across it 1.87 each on average. These counts move charge from anions to cations, so they compare only between sites with like neighbours, and to about 0.03 electron. In our tests such counts followed large changes of a gradient, but not always those of about 10%.", "The remaining notes are on the crystal's structure and ground state.", "The crystal lies 27 meV per atom above another structure of this formula, one from our own calculations in space group P-42_1m.", "The magnetic order is undecided, since the lowest states are too close to rank with confidence.", "The gap depends on the order: in r²SCAN+U+rVV10 and on the same k-points, another state, with a net moment of 1.0 μB per formula unit, has a gap that is 0.06 eV narrower.", "The electrons with a U may settle in several states, and this is the lowest that a search found in this cell.", "The gap in r²SCAN+U+rVV10 may be too narrow, but a U on Mo or W can also open a gap in a crystal that is really a metal."]}, "run_times": {"this_property": ["r²SCAN+U+rVV10 single point with electric field gradients (20 atoms, 80 k-points, spin-polarised): 80 s on 16 vCPUs (AMD EPYC).", "r²SCAN+U+rVV10 single point (20 atoms, 80 k-points, spin-polarised): 78 s on 16 vCPUs (AMD EPYC).", "Together these used 42 vCPU-minutes."]}}